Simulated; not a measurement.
{"property": "core-level binding energies and their shifts (XPS)", "surface": "bare monoclinic HfO₂(-111)", "species": "AcOH (acetic acid), adsorbed whole. 2 of its O are each bonded to 1 Hf of the surface; 1 of its C is bonded to 1 O of the surface.", "structure_from": "r²SCAN+rVV10 in our DFT code relaxed it, after a search with a learned potential. It's the lowest structure found in which the adsorbate stays whole, but the search also met a lower product of a reaction. In that functional it lies at -1.73 eV from the clean slab and the free adsorbate.", "series": ["Core levels after adsorption of the carboxylic acids, RCOOH, on bare monoclinic HfO₂(-111), changing the group R", "Core levels after adsorption of AcOH on bare oxides, changing the oxide", "Core levels after adsorption of AcOH on bare HfO₂, changing its form and face", "Core levels after adsorption of AcOH on monoclinic HfO₂(-111), changing how the surface is ended"], "slab": "The slab was cut from the bulk crystal, with 3 trilayers, of which the lowest is held. Its back is bare and relaxed. Here its cell has 74 O, 36 Hf, 2 C and 4 H in all, on 1.31 nm², which makes 0.76 of the added species per nm².", "definition": "A binding energy is the energy that takes one electron out of that atom's core shell, with the other electrons relaxed and the nuclei held, as in the main line of an X-ray photoelectron spectrum (XPS). It counts from the clean face's vacuum level, with the substrate's own lines held where they are on the clean face, as spectra are aligned in practice. A measured spectrum counts from the sample's Fermi level, and so lies several eV lower, so it's the distances between the lines here, the substrate's included, that compare with one. A shift is this line less the other, so that a positive one is a higher binding energy. Its initial-state part is the change in the depth of the shell's Kohn–Sham level without a hole, and its final-state part is the rest, which is negative where the hole is better screened. Satellites, multiplets and vibrations are left out.", "method": "Plane-wave PAW DFT in VASP 6.6.1, in r²SCAN, HSE06 and PBEsol, all on that one structure, with a cutoff of 450 eV, real-space projectors, Gaussian smearing of 0.05 eV, the Γ point, and the Coulomb kernel cut off across the vacuum. The PAW files are O, Hf_sv_GW, C and H. Each energy is the difference of two self-consistent total energies, with and without the hole (ΔSCF). The hole is spherical and has no spin, and the rest of the core is frozen. The runs have no spin. The electron leaves the slab. Our own classical correction turns the thin slab, with a hole in every cell, into a thick solid with one hole. It treats the hole as a charge in a layered dielectric (after Komsa and Pasquarello, Phys. Rev. Lett. 110, 095505, 2013), whose permittivity is the slab's own answer to a field in r²SCAN. With a hole the bands' fillings are held, with few or no empty bands, so VASP's warnings of too few bands and of their order are expected. The energy is minimised until a step gains under 3 meV, or for at most 16 steps (twice, if those still gain over 30), in PBEsol from the ground state's orbitals, and then in each other functional from the last one's. That aims at the state which grows out of the ground state, though where the hole pulls an empty level down, electrons can drift into it. Charges are Bader's, from critic2, and count the hole's own. They're only a rough guide to a shift, since a hole makes its atom's basin swell, and the border between two atoms of one element moves easily. So a species' gain of Bader electrons overstates what the hole draws from the slab, most of all where its atom is bonded to the surface. A bond here is a distance within about 0.4 Å of the sum of two covalent radii.", "scale": "The calculation gives only differences, so each functional is made to match one measured line of each element, which no shift depends on: O 1s at 539.9 eV in H2O gas (as given by Ozaki et al., 2016); C 1s at 290.84 eV in CH4 gas (as given by Wang and Chong, 2025); Hf 4f7/2 at 14.2 eV from the Fermi level in hafnium (as given by the X-Ray Data Booklet), with HSE06 made to match r²SCAN on HfCl4 gas instead. ", "known_errors": "Our lab check was on OH, water and small molecules on oxides, half of them on TiO₂. r²SCAN missed 14 measured shifts between two lines of one element in one sample by 0.30 eV on average, or 11% of their mean size (HSE06 by 0.31 eV and PBEsol by 0.29 eV), and by 1.1 at most, and had the right sign in 14 of the 14 of 0.2 eV or more. It missed 4 distances between lines of unlike elements by 0.34 eV on average, or 0.16% (HSE06 by 0.26 eV and PBEsol by 0.53 eV), and by 0.5 at most. That met our own marks. It had no case like this one, with such a species on this sort of substrate, so these values' errors may be larger. A transition metal's own line in a compound is less sure: r²SCAN missed 6 measured shifts of Ti, Cr, Fe and Co between gases by 0.45 eV on average, or 18% (HSE06 by 0.30 eV). The scale of Hf is set in a metallic crystal, and carries over to other materials less well. On such scales r²SCAN's binding energies of gases were off from measurements by -0.1 to +0.1 eV for Sn, -1.2 to -0.3 eV for Ti, -1.1 to -0.3 eV for Cr, +0.3 to +0.4 eV for Fe and +0.2 to +0.9 eV for Co (at most 0.3%), and no other element was tested. A distance between such a line and another element's has that error too, and shifts between like compounds should be surer. On the molecules by which we chose the PAW files, r²SCAN's shifts differed on average from those of all-electron PySCF, whose whole core relaxes, by 0.03 eV for O (2%; 8 molecules; 0.05 eV in the final-state part alone), 0.05 eV for C (1%; 10 molecules; 0.03 eV in the final-state part alone) and 0.04 eV for Hf (2%; 3 molecules; 0.25 eV in the final-state part alone). In tests on a few insulators and semiconductors, a line moved by 0.03 eV on average and 0.16 at most with the holes twice as far apart, at the same coverage (21 holes, in PBEsol); by 0.03 eV on average and 0.10 at most with a thicker slab (9 holes, in PBEsol); by 0.01 eV on average and 0.08 at most with a finer k-mesh (15 holes, in PBEsol); by 0.03 eV on average and 0.13 at most with a cutoff of 600 eV and exact projectors (9 holes, in r²SCAN). Between our thin slabs of one compound, the distance of the substrate's own lines from each other varies by up to about 0.4 eV (0.7 in SrTiO₃). No shift of a surface species from a free molecule was checked against measurements, and such a one also has the error of the face's vacuum level. The lines are for this coverage, and include the field of the species in the other cells. In three PBEsol tests outside metals, a quarter of the coverage moved a line by 0.14 to 0.37 eV, or 14 to 27% of the species' change to the vacuum level. A line also depends on its structure: bonds 0.02 Å shorter moved one molecule's Hf 4f by 0.22 eV.", "substrate": {"about": "Its own lines are of a hole on one atom near the clean slab's middle, which is only 4 Å under its outermost atoms, moved by their initial-state shifts to the mean of that element's atoms there.", "binding_energy_eV": {"Hf 4f7/2": {"r²SCAN": 21.57, "HSE06": 21.54, "PBEsol": 21.24}, "O 1s": {"r²SCAN": 535.48, "HSE06": 535.48, "PBEsol": 535.65}}, "standard_deviation_of_those_atoms'_levels_in_r²SCAN_eV": {"Hf": 0.1, "O": 0.33}, "electronic_permittivity_in_the_slab's_middle_in_r²SCAN": 4.5, "change_of_the_vacuum_level_from_the_clean_face's_in_r²SCAN_eV": -0.33}, "lines": [{"line": "O 1s", "atom": "O1", "which_is": "O in AcOH, bonded to C, and to Hf of the surface", "atoms_like_it_with_itself": 1, "bond_lengths_ang": {"C": [1.33], "surface Hf": [2.1]}, "height_over_the_clean_face's_outermost_heavy_atom_ang": 0.6, "binding_energy_eV": {"r²SCAN": 536.27, "HSE06": 536.22, "PBEsol": 536.37}, "shifts": [{"from": "the substrate's own line", "eV": {"r²SCAN": 0.78, "HSE06": 0.74, "PBEsol": 0.72}, "initial-state_part_in_r²SCAN_eV": -0.21, "final-state_part_in_r²SCAN_eV": 0.99}, {"from": "free AcOH's O bonded to C", "eV": {"HSE06": -1.98, "PBEsol": -1.89}, "initial-state_part_in_r²SCAN_eV": 0.06, "final-state_part_in_r²SCAN_eV": -1.98}], "in_r²SCAN": {"bader_charge_without_and_with_the_hole_e": [-1.28, -0.73], "species'_gain_of_bader_electrons_with_the_hole": 0.31, "correction_for_the_hole's_images_already_included_eV": 2.43}}, {"line": "C 1s", "atom": "C2", "which_is": "C in AcOH, bonded to 2 O and C, and to O of the surface", "atoms_like_it_with_itself": 1, "bond_lengths_ang": {"O": [1.33, 1.55], "C": [1.51], "surface O": [1.4]}, "height_over_the_clean_face's_outermost_heavy_atom_ang": 1.0, "binding_energy_eV": {"r²SCAN": 294.36, "HSE06": 294.58, "PBEsol": 294.29}, "shifts": [{"from": "free AcOH's C bonded to 2 O and C", "eV": {"r²SCAN": -0.89, "HSE06": -0.9, "PBEsol": -0.88}, "initial-state_part_in_r²SCAN_eV": 1.21, "final-state_part_in_r²SCAN_eV": -2.1}], "in_r²SCAN": {"bader_charge_without_and_with_the_hole_e": [1.56, 0.43], "species'_gain_of_bader_electrons_with_the_hole": 0.71, "correction_for_the_hole's_images_already_included_eV": 2.5}}, {"line": "O 1s", "atom": "O3", "which_is": "O in AcOH, bonded to H and C, and to Hf of the surface", "atoms_like_it_with_itself": 1, "bond_lengths_ang": {"H": [0.96], "C": [1.55], "surface Hf": [2.26]}, "height_over_the_clean_face's_outermost_heavy_atom_ang": 1.2, "binding_energy_eV": {"r²SCAN": 538.08, "HSE06": 538.1, "PBEsol": 538.11}, "shifts": [{"from": "the substrate's own line", "eV": {"r²SCAN": 2.6, "HSE06": 2.62, "PBEsol": 2.46}, "initial-state_part_in_r²SCAN_eV": 1.4, "final-state_part_in_r²SCAN_eV": 1.2}, {"from": "free AcOH's O bonded to H and C", "eV": {"r²SCAN": -2.05, "HSE06": -2.05, "PBEsol": -2.03}, "initial-state_part_in_r²SCAN_eV": 0.06, "final-state_part_in_r²SCAN_eV": -2.11}], "in_r²SCAN": {"bader_charge_without_and_with_the_hole_e": [-1.16, -0.76], "species'_gain_of_bader_electrons_with_the_hole": 0.26, "correction_for_the_hole's_images_already_included_eV": 2.5}}, {"line": "C 1s", "atom": "C4", "which_is": "C in AcOH, bonded to 3 H and C", "atoms_like_it_with_itself": 1, "bond_lengths_ang": {"H": [1.09, 1.09, 1.09], "C": [1.51]}, "height_over_the_clean_face's_outermost_heavy_atom_ang": 2.3, "binding_energy_eV": {"r²SCAN": 290.08, "HSE06": 290.11, "PBEsol": 290.07}, "shifts": [{"from": "free AcOH's C bonded to 3 H and C", "eV": {"r²SCAN": -1.5, "HSE06": -1.5, "PBEsol": -1.49}, "initial-state_part_in_r²SCAN_eV": -0.19, "final-state_part_in_r²SCAN_eV": -1.31}], "in_r²SCAN": {"bader_charge_without_and_with_the_hole_e": [0.03, -1.09], "species'_gain_of_bader_electrons_with_the_hole": 0.21, "correction_for_the_hole's_images_already_included_eV": 2.74}}, {"line": "Hf 4f7/2", "atom": "Hf5", "which_is": "surface Hf bonded to 6 O, and to O of the species", "atoms_like_it_with_itself": 2, "bond_lengths_ang": {"O": [2.09, 2.11, 2.14, 2.18, 2.19, 2.26], "species O": [2.1]}, "height_over_the_clean_face's_outermost_heavy_atom_ang": -1.3, "binding_energy_eV": {"r²SCAN": 21.61, "HSE06": 21.59, "PBEsol": 21.27}, "shifts": [{"from": "the substrate's own line", "eV": {"r²SCAN": 0.04, "HSE06": 0.05, "PBEsol": 0.03}, "initial-state_part_in_r²SCAN_eV": -0.06, "final-state_part_in_r²SCAN_eV": 0.1}], "in_r²SCAN": {"bader_charge_without_and_with_the_hole_e": [2.67, 2.8], "range_of_the_like_atoms'_initial-state_shifts_from_this_one_eV": [0.0, 0.19], "correction_for_the_hole's_images_already_included_eV": 2.21}}, {"line": "O 1s", "atom": "O6", "which_is": "surface O bonded to 2 Hf, and to C of the species", "atoms_like_it_with_itself": 1, "bond_lengths_ang": {"Hf": [2.1, 2.21], "species C": [1.4]}, "height_over_the_clean_face's_outermost_heavy_atom_ang": 0.0, "binding_energy_eV": {"r²SCAN": 536.6, "HSE06": 536.61, "PBEsol": 536.72}, "shifts": [{"from": "the substrate's own line", "eV": {"r²SCAN": 1.12, "HSE06": 1.12, "PBEsol": 1.07}, "initial-state_part_in_r²SCAN_eV": 0.33, "final-state_part_in_r²SCAN_eV": 0.79}], "in_r²SCAN": {"bader_charge_without_and_with_the_hole_e": [-1.26, -0.75], "correction_for_the_hole's_images_already_included_eV": 2.37}}], "agreement_of_the_functionals": {"shifts_whose_sign_they_agree_on": 7, "shifts_whose_sign_they_disagree_on": 0, "other_shifts_within_0.1_eV_of_zero_in_one_or_more": 1, "their_mean_span": "0.06 eV, or 4% of the shifts' mean size"}, "clean_face's_top_atoms'_binding_energies_in_r²SCAN_eV": ["O bonded to 2 Hf, 0.0 Å deep: 534.35", "Hf bonded to 6 O, 1.4 Å deep: 21.67", "O bonded to 3 Hf, 0.5 Å deep: 535.17", "Hf bonded to 7 O, 1.4 Å deep: 21.33", "O bonded to 4 Hf, 2.2 Å deep: 535.37", "O bonded to 3 Hf, 1.0 Å deep: 535.04", "O bonded to 3 Hf, 2.5 Å deep: 535.28"], "structure": {"about": "In Å, with z along the outward normal. The atoms with lines are numbered, and the rest of the species and the slab's nearest atoms follow.", "cell_ang": [[11.87, 0.0, 0.0], [-4.945, 11.033, 0.0], [0.0, 0.0, 22.0]], "atoms": ["O1 0.00 0.00 0.00", "C2 -0.72 -1.05 0.38", "O3 -2.21 -0.67 0.58", "C4 -0.24 -1.69 1.65", "Hf5 0.39 0.86 -1.88", "O6 -0.98 -2.00 -0.62", "H -0.16 -0.94 2.44", "H 0.75 -2.11 1.46", "H -0.92 -2.48 1.96", "H -2.30 0.24 0.88", "O -1.63 0.34 -2.05", "Hf -0.04 -3.03 -2.19", "O 0.87 -1.08 -2.57", "O -0.71 2.67 -1.60", "O 1.60 2.48 -2.70", "O 2.45 0.50 -1.26", "Hf -2.83 -1.20 -1.53", "O 0.08 0.87 -4.12", "O -1.85 -2.23 -3.03", "O -3.91 0.70 -1.06", "O -1.29 -4.59 -1.62", "O 1.74 -3.07 -1.08", "O -3.94 -3.13 -1.13", "Hf -2.71 2.17 -1.85", "Hf 1.22 -0.93 -4.64", "Hf 2.94 -1.50 -1.78", "Hf 3.50 2.41 -1.53", "Hf 0.52 4.35 -2.02", "Hf 1.37 2.47 -4.85"]}, "run_times": ["the ground state of a slab in VASP, in PBEsol and then r²SCAN and then HSE06, with its answer to a field (116 atoms): 2,752 s on 16 vCPUs (AMD EPYC).", "a core hole of a slab in VASP, in PBEsol and then r²SCAN and then HSE06, 6 runs (116 atoms): 1,486 to 2,248 s each on 16 vCPUs (AMD EPYC, Intel Xeon)."]}